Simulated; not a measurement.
{"formula": "LiSrTeBr", "space_group": "R-3m", "property": "band gap", "method": {"name": "HSE06, without phonons or spin–orbit coupling, but for the values that name the coupling", "program": "dft", "known_error": "In our tests on 150 semiconductors to which it gave 1 to 4 eV, HSE06 missed the measured gap by 0.3 eV on average, and was up to about 1 eV too narrow in ionic ones."}, "notes": ["The change that spin–orbit coupling makes to the gap is from HSE06 made self-consistent with it.", "In our tests on 16 gaps under 4 eV, HSE06 with the coupling was 0.2 eV narrower than measured on average, and it can be 1 eV narrower in an ionic crystal.", "Coordinates of k are in the reciprocal axes of the conventional cell."], "structure": {"cell": {"a": 4.65, "c": 39.776}, "sites": [["Li", "6c", 0, 0, 0.1904], ["Sr", "6c", 0, 0, 0.4037], ["Te", "6c", 0, 0, 0.12], ["Br", "6c", 0, 0, 0.2995]], "relaxed_in": "r²SCAN+rVV10", "starting_structure": "a calculated one from the Alexandria database"}, "values": {"band_gap_eV": 3.65, "gap_type": "indirect", "valence_top_at": "Γ", "conduction_bottom_at": "zone-boundary point k = (0, 0.5, 1)", "least_direct_gap_eV": 3.97, "least_direct_gap_at": "Γ", "band_gap_with_spin_orbit_eV": 3.38, "least_direct_gap_with_spin_orbit_eV": 3.7}, "ground_state": {"method": "r²SCAN+rVV10", "program": "dft", "energy_above_hull_meV_per_atom": 50, "band_gap_eV": 3.25, "band_gap_with_spin_orbit_eV": 3.0, "magnetic_order": "none"}, "run_times": {"this_property": ["HSE06 single point with band energies (8 atoms, 25 k-points, bands at 4 k-points): 13 s on 16 vCPUs (Intel Xeon).", "HSE06 single point (8 atoms, 16 k-points): 3 s on 16 vCPUs (AMD EPYC).", "HSE06+SOC single point (8 atoms, 16 k-points): 25 s on 16 vCPUs (Intel Xeon).", "Together these used 11 vCPU-minutes."]}}